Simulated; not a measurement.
{"formula": "BaAgAuS2", "space_group": "Cmme", "property": "relaxed structure and formation energy", "method": {"name": "r²SCAN", "program": "dft", "known_error": "On compounds other than oxides and halides in our tests, it missed measured formation enthalpies by 0.06 eV per atom and volumes by 1.6% on average. Its competing phases and elements may have used any of our builds. Put on one zero, their energies agreed within 0.13 meV per atom in nine of ten, but about one magnetic run in fifty ended in another state."}, "notes": ["A learned potential took the relaxation's first steps, and DFT finished it. No distortion of lower symmetry was looked for, except any that an order of spins or orbitals brings, so the crystal may be unstable against one.", "The values with spin–orbit coupling rest on a further run, with no atom moved. All the others leave it out.", "The hull is built from a list of measured and predicted phases of these elements, in the same method. Most of those were relaxed by a learned potential and then loosely by DFT, which in a few left the potential's cell as it was.", "In our tests the cohesive energies of 22 transition metals missed by 0.4 eV per atom on average, and a compound carries its elements' errors in proportion.", "Our list of phases has no other structure of this formula, so none was compared.", "r²SCAN puts Cu's and Ag's filled d levels too high, so such a compound's gap is typically 0.6 to 1.1 eV too narrow, and can close."], "structure": {"cell": {"a": 6.034, "b": 14.048, "c": 5.514}, "sites": [["Ag", "4a", 0.25, 0, 0], ["Ba", "4g", 0, 0.25, 0.2545], ["Au", "4d", 0, 0, 0.5], ["S", "8m", 0, 0.1326, 0.7581]], "relaxed_in": "r²SCAN", "before_relaxation": {"source": "a calculated one from the Alexandria database", "space_group": "Cmme", "cell": {"a": 6.086, "b": 14.012, "c": 5.597}, "sites": [["Ag", "4a", 0.25, 0, 0], ["Ba", "4g", 0, 0.25, 0.2544], ["Au", "4d", 0, 0, 0.5], ["S", "8m", 0, 0.1333, 0.7588]]}}, "values": {"formation_energy_eV_per_atom": -1.052, "energy_above_hull_meV_per_atom": 37, "cohesive_energy_eV_per_atom": 3.9, "band_gap_eV": 1.12, "gap_is_direct": true, "least_direct_gap_eV": 1.12, "density_g_per_cm3": 7.19, "volume_Å3_per_atom": 23.37, "magnetic_order": "none", "formation_energy_with_spin_orbit_eV_per_atom": -1.047, "band_gap_with_spin_orbit_eV": 1.02, "least_direct_gap_with_spin_orbit_eV": 1.02, "dimensions_of_bonding": 3, "is_polar": false, "nearest_neighbours_Å": {"Au–S": 2.34, "Ag–S": 2.74, "Ba–S": 3.2}, "neighbours": {"Ag": "4 S at 2.74 Å, 2 Ag at 3.02 Å and 4 Au at 3.14 Å [AgS₄ tetrahedron, angles 94 to 122°]", "Ba": "8 S (2 at 3.20, 2 at 3.23 and 4 at 3.44 Å) [distorted BaS₈ cube]", "Au": "2 S at 2.34 Å (180° apart), 2 Au at 3.02 Å and 4 Ag at 3.14 Å", "S": "1 Au at 2.34 Å, 2 Ag at 2.74 Å and 4 Ba (1 at 3.20, 1 at 3.23 and 2 at 3.44 Å)"}, "shortest_distances_of_other_pairs_Å": {"Ba–Au": 3.76}, "lowest_mixture_of_other_formulas": [{"formula": "BaAg2S2", "space_group": "R-3", "share_of_atoms": 0.5, "formation_energy_eV_per_atom": -1.079, "structure_is_from": "our own calculations"}, {"formula": "BaAu2S2", "space_group": "I4_1/amd", "share_of_atoms": 0.5, "formation_energy_eV_per_atom": -1.099}], "energy_above_that_mixture_meV_per_atom": 37}, "notes_on_the_results": {"notes": ["Through its 4 S, Ag shares edges with 2 Ag and 4 Ba, and corners with 8 Ba. Through its 8 S, Ba shares faces with 4 Ba, edges with 4 Ag and 4 Ba, and corners with 8 Ag. That count leaves out Au.", "The formation energy is relative to fcc Ag, bcc Ba, fcc Au and orthorhombic S₈.", "The BaAg₂S₂ in the mixture lies 27 meV per atom below a measured form, which is in space group P-3m1 (COD 1509711).", "No moments survive from a start with parallel spins.", "The band gap is direct, at the zone-boundary point k = (0, 0, 0.5). Here k is in the reciprocal axes of the conventional cell."]}, "run_times": {"relaxation_and_ground_state": ["The learned potential PET-MAD, first guess at the structure, which DFT may not use (10 atoms): 11 s on 4 vCPUs (AMD EPYC).", "r²SCAN single point, 3 runs (10 atoms): from 9 s (36 k-points) to 22 s (48 k-points, spin-polarised) on 4 vCPUs, summing to 51 s.", "r²SCAN relaxation (10 atoms, 48 k-points, 4 steps): 15 s on 4 vCPUs (Intel Xeon).", "r²SCAN single point with band energies, 2 runs (10 atoms, 48 k-points): 12 s (bands at 4 k-points) and 28 s (bands at 73 k-points) on 4 vCPUs (AMD EPYC).", "r²SCAN+SOC single point with band energies (10 atoms, 36 k-points, bands at 11 k-points): 6 s on 16 vCPUs (AMD EPYC).", "Together these used 9.4 vCPU-minutes."]}}